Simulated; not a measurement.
{"material": "amorphous Sn₆₀Zn₄₀ oxide", "nominal_atomic_percent": {"O": 61.54, "Sn": 23.08, "Zn": 15.38}, "how_its_cells_were_made": "The learned potential PET-MAD-S 1.6 cooled 6 melts of about 100 atoms (starting temperature 3200 to 3500 K) at 69 to 77 K/ps, with its pressure corrected to DFT's, to 45% of their starting temperature, and then to 300 K in a few ps. VASP, in r²SCAN+rVV10 without spin, then relaxed each glass's atoms and volume at 0 K. Springs kept the hot anions from pairing. So fast a quench leaves more disorder than a real glass has, and the composition may really crystallise or unmix.", "cell": "Number 6 of 6. One cell's values scatter about the glass's.", "atoms_in_the_cell": {"O": 61, "Sn": 23, "Zn": 15}, "structure": {"method": "A learned potential's quench, last relaxed in r²SCAN+rVV10 by our DFT code.", "cubic_cell_side_angstrom": 10.717, "positions_angstrom": {"O": [[2.24, 5.58, 8.09], [2.23, 2.38, 2.38], [2.47, 3.07, 8.42], [3.77, 9.84, 6.76], [2.54, 4.04, 5.67], [8.74, 0.91, 5.65], [4.85, 1.94, 1.27], [5.35, 3.35, 9.53], [3.04, 4.51, 0.39], [10.08, 7.2, 9.05], [10.37, 9.47, 6.05], [7.5, 8.45, 9.04], [8.58, 3.57, 10.39], [8.78, 0.04, 8.63], [4.89, 6.32, 9.7], [10.59, 2.19, 7.62], [3.01, 5.18, 3.0], [3.07, 0.48, 9.45], [8.33, 5.26, 4.31], [0.89, 1.33, 4.58], [9.28, 10.1, 3.24], [3.81, 10.39, 2.16], [1.77, 8.04, 7.28], [6.25, 0.04, 7.46], [0.66, 5.49, 10.53], [10.54, 3.94, 5.6], [4.94, 2.28, 6.58], [7.31, 1.3, 10.2], [2.77, 7.03, 5.05], [0.05, 2.03, 10.19], [0.28, 7.35, 1.96], [7.1, 3.34, 5.33], [6.03, 7.67, 1.33], [2.8, 8.15, 9.71], [5.39, 8.16, 4.33], [6.23, 0.26, 4.89], [5.18, 7.73, 7.24], [8.8, 5.59, 1.34], [5.49, 5.48, 4.47], [3.16, 7.34, 1.64], [10.01, 2.25, 2.45], [1.12, 0.03, 1.52], [5.18, 9.7, 10.29], [7.44, 8.55, 5.92], [7.92, 2.81, 7.67], [4.77, 5.11, 7.34], [1.35, 9.29, 3.69], [7.5, 5.81, 9.72], [0.05, 6.7, 4.81], [3.65, 0.68, 4.5], [9.97, 4.71, 8.03], [8.13, 7.63, 3.3], [9.13, 9.2, 0.65], [0.62, 9.84, 9.25], [5.74, 4.54, 1.54], [4.89, 2.94, 3.74], [1.74, 0.5, 7.14], [7.52, 5.95, 6.72], [6.79, 0.05, 2.21], [7.46, 2.73, 2.16], [0.41, 4.85, 2.81]], "Sn": [[6.97, 6.87, 4.85], [6.77, 10.31, 9.3], [5.54, 9.35, 6.02], [9.09, 2.02, 9.13], [6.9, 1.6, 6.33], [9.56, 9.05, 9.39], [9.65, 6.28, 3.13], [1.75, 5.85, 1.45], [9.46, 5.46, 9.91], [1.14, 8.26, 5.4], [6.43, 6.65, 8.31], [3.8, 4.49, 9.13], [10.62, 9.3, 2.05], [2.17, 0.39, 3.25], [6.45, 2.93, 0.37], [2.44, 9.64, 8.36], [10.67, 0.73, 6.23], [8.66, 4.31, 6.34], [4.4, 7.91, 0.18], [4.63, 3.99, 5.63], [1.1, 3.99, 7.28], [5.22, 0.79, 3.17], [3.87, 3.61, 2.05]], "Zn": [[4.02, 7.06, 3.47], [3.46, 6.78, 6.91], [0.73, 1.94, 1.17], [1.68, 5.4, 4.53], [9.14, 3.68, 1.62], [0.39, 3.06, 3.85], [1.5, 1.49, 9.06], [8.45, 1.05, 2.65], [6.72, 4.03, 3.45], [3.91, 0.37, 0.37], [7.35, 8.95, 2.01], [3.46, 1.06, 6.41], [6.84, 6.03, 0.87], [1.3, 6.97, 9.08], [8.65, 9.69, 5.0]]}}, "density": {"method": "The volume that VASP's r²SCAN+rVV10 gave after the learned potential's quench.", "known_error": "It was 4% from the measured density (root mean square) in 45 oxide glasses and dense films.", "g_per_cm3": 6.32}, "thermal_conductivity": {"method": "Calculated by the harmonic theory of Allen and Feldman, in r²SCAN+rVV10 without spin, by our plane-wave PAW DFT code. That relaxed the cell's atoms again at its volume, to 0.003 eV/Å, and found its force constants by perturbation theory, at 500 eV and Γ. They were interpolated to 4×4×4 wavevectors, with the long-ranged forces of the Born charges. A mode's diffusivity sums its couplings to the others by the heat flux, and we gave that sum's delta function a Gaussian's standard deviation of 1 meV, which is four spacings of the lower half of the modes. The modes have Bose–Einstein statistics, and the structure is frozen at every temperature. Anharmonicity, the long free paths of sound waves, any electrons' heat and a film's interfaces are left out.", "known_error": "It usually reads low, and it failed its check on films. For about 55 bulk oxide glasses at room temperature, it gave a median 0.8 of the measured value, and 0.65 to 1.1 for eight in ten. About a quarter of those were measured as diffusivities, which we multiplied by our own heat capacities. For 19 oxide and nitride films the median was 0.8 too, but that range was 0.5 to 1.6, and it predicted the changes between one laboratory's films no better than assuming none. In–Zn and In–Ga–Zn oxides read 0.45 to 0.75, and no oxide of Hf or Zr could be checked. Other temperatures are nearly unchecked, and the cold values can be much lower still, as Si₃N₄'s was at 100 K.", "at_300_k_w_per_m_k": 0.833, "along_x_y_and_z_at_300_k_w_per_m_k": [0.92, 0.823, 0.755], "by_temperature_w_per_m_k": {"100 K": 0.464, "150 K": 0.612, "200 K": 0.713, "250 K": 0.783, "300 K": 0.833, "400 K": 0.893, "500 K": 0.925, "600 K": 0.945}}, "dielectric_response": {"method": "Perturbation theory in r²SCAN+rVV10 by our DFT code, on a shifted 2×2×2 mesh, with the ions' part from the harmonic modes at Γ. One soft mode can dominate that part in a cell.", "known_error": "These weren't themselves checked against measurements. In 356 oxide cells both constants were a median 2% above those of a method in VASP, whose static constant erred by about 25% against measured oxides. That one was 1.6 to 1.8 times too high for five of nine films with much La or Zr, and only 0.4 to 0.6 of the four highest measured constants, those of Nb₂O₅, SrTa₂O₆, LaLuO₃ and a bismuth borate.", "electronic_dielectric_constant": 4.31, "static_dielectric_constant": 14.4, "mean_born_charges_e": {"O": -2.07, "Sn": 4.06, "Zn": 2.19}}, "run_times": ["r²SCAN+rVV10 relaxation, perturbation theory with a field and Allen–Feldman sums in our DFT code (99 atoms): 726 s on 16 vCPUs (AMD EPYC)."]}